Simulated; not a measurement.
{"formula": "Sr6CuSb2", "space_group": "P-62m", "property": "Mössbauer parameters", "of": {"nucleus": "121Sb"}, "method": {"name": "r²SCAN+rVV10", "program": "dft", "known_error": "In our tests its isomer shifts missed 16 measured ones by 0.5 mm/s on average, and its quadrupole couplings missed 83 measured ones of various elements, three of them Sb's, by 10% in the median."}, "notes": ["The parameters are for atoms at rest. Velocities are for the γ ray of 37.13 keV. The coupling is eQVzz, for the ground level's tabulated quadrupole moment Q of −543 mb (Stone, IAEA, INDC(NDS)-0833, 2021).", "The isomer shift is against InSb, from the density at the nucleus by a straight line that is fitted to the measured shifts of 16 sites. In our tests that line put InSb itself at +0.47 mm/s, and not at zero. How well it ranks similar crystals hasn't been tested.", "Spin–orbit coupling is left out, which can move the gradients at and beside Sb. In our tests it moved some heavy elements' by next to nothing, and Bi's in Bi₂Se₃ by over half."], "caution": "Some of these results are doubtful; see the notes after them.", "values": {"sites": {"Sb": {"isomer_shift_mm_per_s": 1.31, "quadrupole_coupling_mm_per_s": -0.07, "Vzz_1e21_V_per_m2": 0.159, "asymmetry": 0, "Vzz_axis": "along c"}}}, "structure": {"cell": {"a": 8.81, "c": 4.833}, "sites": [["Sr", "3f", 0.4151, 0, 0], ["Sr", "3g", 0.7505, 0, 0.5], ["Cu", "1a", 0, 0, 0], ["Sb", "2d", "1/3", "2/3", 0.5]], "relaxed_in": "r²SCAN+rVV10", "starting_structure": "a calculated one from the Alexandria database"}, "ground_state": {"method": "r²SCAN+rVV10", "program": "dft", "energy_above_hull_meV_per_atom": 89, "magnetic_order": "none"}, "notes_on_the_results": {"notes": ["At Sb, a coarser mesh of k-points changes the quadrupole coupling by 0.01 mm/s.", "By Löwdin's projections, Sb's valence shell holds 1.47 s and 4.02 p electrons, of which the p orbital along the axis of Vzz holds 1.35 electrons, and the two across it 1.34 each on average. These counts move charge from anions to cations, so they compare only between sites with like neighbours, and to about 0.03 electron. In our tests an imbalance of under 0.2 electron followed the gradient poorly. In a few test crystals an s electron was worth about −19 mm/s of shift, and a p electron +1.", "The remaining notes are on the crystal's structure and ground state.", "No moments are counted, by the atomic spheres and the net moment, but the run that gives the ground state's energy is spin-polarised, which the real crystal may not be. Its spin density's absolute value adds up to 0.13 μB per atom. Other results here may be for a state without spin."]}, "run_times": {"this_property": ["r²SCAN+rVV10 single point with electric field gradients, 2 runs (9 atoms): 20 s (832 k-points) and 26 s (1,700 k-points) on 16 vCPUs.", "r²SCAN+rVV10 single point, 2 runs (9 atoms, 360 k-points, spin-polarised): 76 to 84 s each on 16 vCPUs (AMD EPYC).", "Together these used 55 vCPU-minutes."]}}